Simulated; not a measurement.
{"formula": "Rb4Ce3BiTe8", "space_group": "R-3m", "property": "orbital make-up of the electronic states", "method": {"name": "r²SCAN+rVV10, with Löwdin's projections of the states", "program": "our DFT code", "known_error": "In our tests on 61 crystals, our DFT code and VASP agreed within 0.05 eV on a centre and 1 point on a share nine times in ten, but another choice of orbitals often changes a share by 10 to 60% of itself, and typically moves a centre by 0.1 eV, or by 0.3 for an early metal's d and 0.7 for a metal's p."}, "notes": ["Our DFT code projects the states on free atoms' orbitals, made orthogonal by Löwdin's method, and our own script averages over energy, so counts and shares are approximate.", "A shell's centre is the mean energy of the middle 80% of its filled states, over all its element's atoms, and its marks are the means around their 10% and 90% points. Its count includes its share of the bonds, so a formally empty shell has one too.", "Energies are from the valence-band top, and states are counted down to −12 eV, or −17 for Rb 4p, Ce 5d, Bi 6s, Bi 6p, Te 5s and Te 5p. A shell may have gaps between its marks, so its centre is a mean and needn't be a level. Weight in a distant band can pull a mark far out, and the centre too.", "The shares of the highest filled and the lowest empty state are means over any states that are degenerate with them. Those within 0.3 eV can differ, since a flatter band nearby can outweigh that state.", "The rest of the states lies in shells that aren't named, such as most elements' outer s, or in no orbital, as between the atoms. Most metals' empty p shells aren't projected on, so their neighbours' counts and shares take in part of that weight.", "The d shell of Ce is wide enough to take in part of the neighbours' states, so its weight in the filled states can be too high.", "These states are calculated without spin–orbit coupling, which would split Bi 6p, Ce 4f, Rb 4p and Te 5p.", "The remaining notes are on the crystal's structure and ground state.", "r²SCAN leaves the 4f electron of trivalent Ce at the Fermi level, which can make an insulator a metal. A partly filled 4f shell has several states in r²SCAN, and a calculation can end in one that is up to 0.1 eV per atom above the lowest.", "With spin–orbit coupling a gap in r²SCAN+rVV10 is usually too narrow, so it needn't be nearer the real one than the gap without.", "r²SCAN+rVV10 can choose the wrong magnetic order, or give one to a crystal that really has none."], "caution": "The crystal's structure or ground state is in some doubt; see the notes after the results.", "structure": {"cell": {"a": 9.301, "c": 25.256}, "sites": [["Rb", "3a", 0, 0, 0], ["Rb", "9e", 0.5, 0, 0], ["Ce", "9d", 0.5, 0, 0.5], ["Bi", "3b", 0, 0, 0.5], ["Te", "6c", 0, 0, 0.2362], ["Te", "18h", 0.1648, 0.8352, 0.569]], "relaxed_in": "r²SCAN+rVV10", "starting_structure": "a calculated one from the Alexandria database"}, "values": {"filled_shells": {"Rb 4p": {"electrons_per_atom": 6.0, "centre_eV": -11.63, "lower_mark_eV": -11.9, "upper_mark_eV": -11.2}, "Ce 5d": {"electrons_per_atom": 1.8, "centre_eV": null, "lower_mark_eV": null, "upper_mark_eV": -1.6}, "Ce 4f": {"electrons_per_atom": 1.2, "centre_eV": -0.16, "lower_mark_eV": -1.4, "upper_mark_eV": 0.0}, "Bi 6s": {"electrons_per_atom": 2.0, "centre_eV": -11.17, "lower_mark_eV": -12.4, "upper_mark_eV": -5.4}, "Bi 6p": {"electrons_per_atom": 2.4, "centre_eV": null, "lower_mark_eV": null, "upper_mark_eV": -2.8}, "Te 5s": {"electrons_per_atom": 1.7, "centre_eV": -10.47, "lower_mark_eV": -11.4, "upper_mark_eV": -9.8}, "Te 5p": {"electrons_per_atom": 4.8, "centre_eV": -2.02, "lower_mark_eV": -3.3, "upper_mark_eV": -1.2}}, "shares_within_0.3_eV_of_the_valence_band_top_percent": {"Ce 4f": 100}, "shares_within_0.3_eV_of_the_conduction_band_bottom_percent": {"Ce 4f": 92, "Ce 5d": 4, "Te 5p": 2, "Bi 6p": 1, "the rest": 2}, "shares_of_the_highest_filled_state_percent": {"Ce 4f": 100}, "shares_of_the_lowest_empty_state_percent": {"Ce 4f": 71, "Bi 6p": 16, "Te 5p": 5, "Te 5s": 1, "the rest": 7}, "other_spins_edge_below_the_valence_band_top_eV": 0.86, "other_spins_edge_above_the_conduction_band_bottom_eV": 0.25, "top_and_bottom_have_opposite_spins": false}, "ground_state": {"method": "r²SCAN+rVV10", "program": "our DFT code", "energy_above_hull_meV_per_atom": 6, "magnetic_order": "ferromagnetic", "kind_of_order_is_decided_in_this_method": false}, "notes_on_the_results": {"notes": ["Part of Ce 5d lies far down, among the s bands, which pull its lower mark down to −9.2 eV, and can pull its centre too, which comes out at −2.83 eV, so neither is given as a value.", "Part of Bi 6p lies far down, among the s bands, which pull its lower mark down to −8.7 eV, and can pull its centre too, which comes out at −3.88 eV, so neither is given as a value.", "The highest energy at which Rb 4p holds most of the states is −11.47 eV, and the next band begins 0.65 eV above that.", "The remaining notes are on the crystal's structure and ground state.", "The magnetic order is undecided, since the states that were compared may fill their orbitals differently.", "Beside the open 4f shell of trivalent Ce, the gap in r²SCAN+rVV10 usually opens at the 4f levels, and one of this size was typically a third of HSE06's in our tests."]}, "run_times": {"this_property": ["Our DFT code, r²SCAN+rVV10 single point with density of states (16 atoms, 4×4×4 k-mesh, 8×8×8 k-mesh for the density of states, spin-polarised): 9.9 min on 16 vCPUs (Intel Xeon)."]}}